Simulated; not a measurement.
{"formula": "TiO2", "space_group": "C2/m", "property": "point defect", "of": {"defect": "interstitial O"}, "method": {"name": "HSE06 supercell at one k-point, with the atoms held where r²SCAN left them after a search in PBEsol, and corrected for its size", "program": "VASP 6.6.1, with our DFT code for the band gap and the permittivities, and pydefect 0.10.1 for the correction", "known_error": "This sort of defect wasn't checked systematically, but donors' levels deeper than 0.1 eV were 0.3 eV from measured ones on average, and anion vacancies' 0.5 eV."}, "notes": ["Charges from +4 to −2 were calculated, in a supercell of 96 atoms whose images lie 9.9 Å apart. There, at one mean-value k-point, away from Γ, VASP relaxed 19 defect structures with PBEsol, and then, with r²SCAN, the best at each charge that the defect held. A relaxation stops, often at its first step in the second functional, once it is predicted to gain under 4 meV more in the first or 8 meV in the second, and that gain is counted. One that runs out of steps may have up to 50 meV left. The size correction (after Kumagai and Oba) uses a static permittivity of 26 to 32 by axis.", "Only its likeliest places were calculated, so a lower one may have been missed.", "The remaining notes are on the crystal's structure and ground state.", "In a wide-gap oxide of Ti, V, Nb, Ta, Mo or W, the gap in r²SCAN is typically 0 to 15% below the measured edge of absorption, by our tests."], "caution": "Some of these results are doubtful; see the notes after them.", "values": {"stable_charges": null, "transition_levels": null}, "structure": {"cell": {"a": 12.187, "b": 3.733, "c": 6.561, "beta": 107.01}, "sites": [["Ti", "4i", 0.1007, 0, 0.2097], ["Ti", "4i", 0.1944, 0, 0.7827], ["O", "4i", 0.0583, 0, 0.8705], ["O", "4i", 0.133, 0, 0.5036], ["O", "4i", 0.264, 0, 0.1531], ["O", "4i", 0.3615, 0, 0.7942]], "relaxed_in": "r²SCAN", "starting_structure": "a calculated one from the Materials Project"}, "ground_state": {"method": "r²SCAN", "program": "our DFT code", "energy_above_hull_meV_per_atom": 0, "magnetic_order": "none"}, "notes_on_the_results": {"notes": ["VASP then ran HSE06 on seven of the defect's structures and on the perfect cell, with the atoms held. Those are the states that were stable in r²SCAN or might become so, and the hybrid hasn't tested any other charge. The valence-band top is the perfect cell's highest level, moved by r²SCAN's step from its k-point to the true top, and the gap of 4.4 eV is HSE06's by our DFT code.", "Its levels in HSE06 aren't settled, since not every run finished soundly.", "Counting from the valence-band top, the study from r²SCAN's energies, in the same gap, has (+3/+2) at 0.77 eV; (+2/+1) at 1.39 eV; (+1/0) at 1.62 eV; (0/−2) at 2.79 eV.", "These further numbers aren't settled. By HSE06's own states, at +3, +2, +1, 0, −1 and −2, (+3/+2) lies 0.87 eV above the valence-band top, (+2/+1) lies 1.59 eV above the valence-band top, (+1/0) lies 1.84 eV above the valence-band top and (0/−2) lies 1.44 eV below the conduction-band bottom.", "Another form of this crystal is 2 meV per atom lower, so this one may be unstable to a distortion that this supercell can't hold."]}, "run_times": {"this_property": ["Our DFT code, r²SCAN single point (12 atoms, 72 k-points): 7 s on 4 vCPUs (AMD EPYC).", "Our DFT code, HSE06 single point with band energies (12 atoms, 36 k-points, bands at 6 k-points): 52 s on 16 vCPUs (AMD EPYC).", "Our DFT code, r²SCAN single point with band energies (12 atoms, 135 k-points, bands at 4 k-points): 7 s on 4 vCPUs (AMD EPYC).", "Our DFT code, r²SCAN DFPT Γ-point phonons, permittivity and Born charges with their ground state (12 atoms, 72 k-points, further k-points of its own for the field's response): 17 s on 16 vCPUs (AMD EPYC).", "pydefect, finite-size charge corrections, 26 runs: 2 to 4 s each on 4 vCPUs (Intel Xeon), summing to 61 s.", "Its runs, timed or not, include those on the perfect crystal, and the semilocal search for the defect's structures."]}}